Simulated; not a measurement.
{"series": "A free film of a compound in the phase polar orthorhombic (Pca2₁) with (010) faces, 4 layers of cations thick, at its crystal's own lattice, bare", "what_changes": "the compound", "about": "These values are gathered from the members' own records, and the series may have further members that aren't given here. A pair of members is compared in the methods that have both. The methods disagree on it if two put it in opposite orders, each by more than any stated margin, and it's otherwise too close to tell if one is within that margin. Signs are counted likewise. A percentage is null where the mean size is within the margin. Agreement between methods doesn't show that they're right.", "quantities": [{"quantity": "the mean surface energy of its two faces, in J/m²", "methods_and_checks": ["Single points, in VASP unless another code is named, on r²SCAN+rVV10 structures that the learned potential PET-MAD searched, at 0 K with static nuclei. One-shot HSE06 is HSE06's energy and levels on r²SCAN+rVV10's orbitals, without self-consistency. r²SCAN+rVV10's bare surface energies, as means over Wulff shapes, against 17 measured on oxides, nearly all by calorimetry on powders: 28% off on average (our mark is 25%), and 7 are too large in size; the changes between them are 79% off (mark 50%), and 37 of 49 go the right way. This missed our marks. The measurements disagree too: monoclinic ZrO2 has 3.45 J/m² by its heat of solution (Radha et al., 2009), and 1.93 by that of adsorbing water (Drazin and Castro, 2015). r²SCAN+rVV10's shifts of the outer atoms, against 18 from diffraction on TiO2, Al2O3, MgO and ZnO: 64% off on average (our mark is 40%), and 12 are too large in size; 16 of 18 have the right sign. This missed our marks. A search with twice the effort, from another seed, found a lower form, by over 0.02 J/m², in 0 of 40 bare films that keep their phase. The largest gain was 0.00 J/m², or 0% of their mean surface energy. The records give the forms so found, but a film with no such start may have missed as much."], "members": [{"member": "HfO2", "note": "A film that we count as having left this phase is 0.41 J/m² lower in r²SCAN+rVV10. Any faces with which it leaves its phase are passed over, so its faces needn't be those that it has at other thicknesses.", "r²SCAN+rVV10": 2.313, "r²SCAN": 2.065, "PBEsol": 1.901, "LDA": 2.117, "one-shot HSE06": 1.917, "HSE06": 1.911}, {"member": "ZrO2", "note": "A film that we count as having left this phase is 0.32 J/m² lower in r²SCAN+rVV10. Any faces with which it leaves its phase are passed over, so its faces needn't be those that it has at other thicknesses.", "r²SCAN+rVV10": 2.073, "r²SCAN": 1.845, "PBEsol": 1.691, "LDA": 1.91, "one-shot HSE06": 1.728, "HSE06": 1.725}, {"member": "Hf0.5Zr0.5O2", "note": "A film that we count as having left this phase is 0.34 J/m² lower in r²SCAN+rVV10. Any faces with which it leaves its phase are passed over, so its faces needn't be those that it has at other thicknesses.", "r²SCAN+rVV10": 2.182, "r²SCAN": 1.944, "PBEsol": 1.788, "LDA": 2.007, "one-shot HSE06": 1.814, "HSE06": 1.81}], "agreement": {"margin": 0.02, "all methods": {"on_each_member's_sign": {"agree": 3, "disagree": 0}, "on_each_pair's_order": {"agree": 3, "disagree": 0}}, "r²SCAN against r²SCAN+rVV10": {"on_each_member's_sign": {"agree": 3, "disagree": 0}, "on_each_pair's_order": {"agree": 3, "disagree": 0}, "mean_difference": -0.238, "mean_absolute_difference_as_percent_of_the_mean_size": 10.9, "mean_absolute_difference_in_changes_between_members_as_percent_of_their_mean_size": 8.3}, "PBEsol against r²SCAN+rVV10": {"on_each_member's_sign": {"agree": 3, "disagree": 0}, "on_each_pair's_order": {"agree": 3, "disagree": 0}, "mean_difference": -0.396, "mean_absolute_difference_as_percent_of_the_mean_size": 18.1, "mean_absolute_difference_in_changes_between_members_as_percent_of_their_mean_size": 12.5}, "LDA against r²SCAN+rVV10": {"on_each_member's_sign": {"agree": 3, "disagree": 0}, "on_each_pair's_order": {"agree": 3, "disagree": 0}, "mean_difference": -0.178, "mean_absolute_difference_as_percent_of_the_mean_size": 8.1, "mean_absolute_difference_in_changes_between_members_as_percent_of_their_mean_size": 13.8}, "one-shot HSE06 against r²SCAN+rVV10": {"on_each_member's_sign": {"agree": 3, "disagree": 0}, "on_each_pair's_order": {"agree": 3, "disagree": 0}, "mean_difference": -0.37, "mean_absolute_difference_as_percent_of_the_mean_size": 16.9, "mean_absolute_difference_in_changes_between_members_as_percent_of_their_mean_size": 21.3}, "HSE06 against r²SCAN+rVV10": {"on_each_member's_sign": {"agree": 3, "disagree": 0}, "on_each_pair's_order": {"agree": 3, "disagree": 0}, "mean_difference": -0.374, "mean_absolute_difference_as_percent_of_the_mean_size": 17.1, "mean_absolute_difference_in_changes_between_members_as_percent_of_their_mean_size": 22.5}}}, {"quantity": "the film's energy over the compound's usual crystal, in meV per cation", "methods_and_checks": ["Single points, in VASP unless another code is named, on r²SCAN+rVV10 structures that the learned potential PET-MAD searched, at 0 K with static nuclei. One-shot HSE06 is HSE06's energy and levels on r²SCAN+rVV10's orbitals, without self-consistency. r²SCAN+rVV10's bare surface energies, as means over Wulff shapes, against 17 measured on oxides, nearly all by calorimetry on powders: 28% off on average (our mark is 25%), and 7 are too large in size; the changes between them are 79% off (mark 50%), and 37 of 49 go the right way. This missed our marks. The measurements disagree too: monoclinic ZrO2 has 3.45 J/m² by its heat of solution (Radha et al., 2009), and 1.93 by that of adsorbing water (Drazin and Castro, 2015). r²SCAN+rVV10's shifts of the outer atoms, against 18 from diffraction on TiO2, Al2O3, MgO and ZnO: 64% off on average (our mark is 40%), and 12 are too large in size; 16 of 18 have the right sign. This missed our marks. A search with twice the effort, from another seed, found a lower form, by over 0.02 J/m², in 0 of 40 bare films that keep their phase. The largest gain was 0.00 J/m², or 0% of their mean surface energy. The records give the forms so found, but a film with no such start may have missed as much."], "members": [{"member": "HfO2", "note": "A film that we count as having left this phase is 0.41 J/m² lower in r²SCAN+rVV10. Any faces with which it leaves its phase are passed over, so its faces needn't be those that it has at other thicknesses.", "r²SCAN+rVV10": 994.7, "r²SCAN": 909.8, "PBEsol": 840.7, "LDA": 918.0, "one-shot HSE06": 859.4, "HSE06": 857.5}, {"member": "ZrO2", "note": "A film that we count as having left this phase is 0.32 J/m² lower in r²SCAN+rVV10. Any faces with which it leaves its phase are passed over, so its faces needn't be those that it has at other thicknesses.", "r²SCAN+rVV10": 902.2, "r²SCAN": 821.7, "PBEsol": 759.7, "LDA": 839.2, "one-shot HSE06": 785.4, "HSE06": 784.4}, {"member": "Hf0.5Zr0.5O2", "note": "A film that we count as having left this phase is 0.34 J/m² lower in r²SCAN+rVV10. Any faces with which it leaves its phase are passed over, so its faces needn't be those that it has at other thicknesses.", "r²SCAN+rVV10": 943.2, "r²SCAN": 860.4, "PBEsol": 796.3, "LDA": 875.0, "one-shot HSE06": 818.1, "HSE06": 816.7}], "agreement": {"margin": 3.0, "all methods": {"on_each_member's_sign": {"agree": 3, "disagree": 0}, "on_each_pair's_order": {"agree": 3, "disagree": 0}}, "r²SCAN against r²SCAN+rVV10": {"on_each_member's_sign": {"agree": 3, "disagree": 0}, "on_each_pair's_order": {"agree": 3, "disagree": 0}, "mean_difference": -82.7, "mean_absolute_difference_as_percent_of_the_mean_size": 8.7, "mean_absolute_difference_in_changes_between_members_as_percent_of_their_mean_size": 4.8}, "PBEsol against r²SCAN+rVV10": {"on_each_member's_sign": {"agree": 3, "disagree": 0}, "on_each_pair's_order": {"agree": 3, "disagree": 0}, "mean_difference": -148.0, "mean_absolute_difference_as_percent_of_the_mean_size": 15.6, "mean_absolute_difference_in_changes_between_members_as_percent_of_their_mean_size": 12.4}, "LDA against r²SCAN+rVV10": {"on_each_member's_sign": {"agree": 3, "disagree": 0}, "on_each_pair's_order": {"agree": 3, "disagree": 0}, "mean_difference": -69.3, "mean_absolute_difference_as_percent_of_the_mean_size": 7.3, "mean_absolute_difference_in_changes_between_members_as_percent_of_their_mean_size": 14.8}, "one-shot HSE06 against r²SCAN+rVV10": {"on_each_member's_sign": {"agree": 3, "disagree": 0}, "on_each_pair's_order": {"agree": 3, "disagree": 0}, "mean_difference": -126.0, "mean_absolute_difference_as_percent_of_the_mean_size": 13.3, "mean_absolute_difference_in_changes_between_members_as_percent_of_their_mean_size": 20.0}, "HSE06 against r²SCAN+rVV10": {"on_each_member's_sign": {"agree": 3, "disagree": 0}, "on_each_pair's_order": {"agree": 3, "disagree": 0}, "mean_difference": -127.0, "mean_absolute_difference_as_percent_of_the_mean_size": 13.4, "mean_absolute_difference_in_changes_between_members_as_percent_of_their_mean_size": 21.0}}}, {"quantity": "the film's gap, in eV", "methods_and_checks": ["Single points, in VASP unless another code is named, on r²SCAN+rVV10 structures that the learned potential PET-MAD searched, at 0 K with static nuclei. One-shot HSE06 is HSE06's energy and levels on r²SCAN+rVV10's orbitals, without self-consistency. The crystals' ionisation energies in HSE06, one-shot or self-consistent, against 9 from photoemission on oxides and GaN: 7% off on average (our mark is 10%), and 3 are too large in size; the changes between them are 71% off (mark 50%), and 24 of 27 go the right way. This missed our marks. A search with twice the effort, from another seed, found a lower form, by over 0.02 J/m², in 0 of 40 bare films that keep their phase. The largest gain was 0.00 J/m², or 0% of their mean surface energy. The records give the forms so found, but a film with no such start may have missed as much. One-shot gaps are wider than self-consistent ones by 10% in TiO2, 32% in CeO2, and within 5% of them in our other compounds that had both."], "members": [{"member": "HfO2", "note": "A film that we count as having left this phase is 0.41 J/m² lower in r²SCAN+rVV10. Any faces with which it leaves its phase are passed over, so its faces needn't be those that it has at other thicknesses.", "r²SCAN+rVV10": 4.31, "one-shot HSE06": 5.49, "HSE06": 5.39}, {"member": "ZrO2", "note": "A film that we count as having left this phase is 0.32 J/m² lower in r²SCAN+rVV10. Any faces with which it leaves its phase are passed over, so its faces needn't be those that it has at other thicknesses.", "r²SCAN+rVV10": 4.11, "one-shot HSE06": 5.26, "HSE06": 5.16}, {"member": "Hf0.5Zr0.5O2", "note": "A film that we count as having left this phase is 0.34 J/m² lower in r²SCAN+rVV10. Any faces with which it leaves its phase are passed over, so its faces needn't be those that it has at other thicknesses.", "r²SCAN+rVV10": 4.18, "one-shot HSE06": 5.34, "HSE06": 5.24}], "agreement": {"margin": 0.05, "all methods": {"on_each_member's_sign": {"agree": 3, "disagree": 0}, "on_each_pair's_order": {"agree": 3, "disagree": 0}}, "one-shot HSE06 against r²SCAN+rVV10": {"on_each_member's_sign": {"agree": 3, "disagree": 0}, "on_each_pair's_order": {"agree": 3, "disagree": 0}, "mean_difference": 1.16, "mean_absolute_difference_as_percent_of_the_mean_size": 27.7, "mean_absolute_difference_in_changes_between_members_as_percent_of_their_mean_size": 15.0}, "HSE06 against r²SCAN+rVV10": {"on_each_member's_sign": {"agree": 3, "disagree": 0}, "on_each_pair's_order": {"agree": 3, "disagree": 0}, "mean_difference": 1.06, "mean_absolute_difference_as_percent_of_the_mean_size": 25.3, "mean_absolute_difference_in_changes_between_members_as_percent_of_their_mean_size": 15.0}}}, {"quantity": "the crystal's ionisation energy through the film's faces, as their mean, in eV", "methods_and_checks": ["Single points, in VASP unless another code is named, on r²SCAN+rVV10 structures that the learned potential PET-MAD searched, at 0 K with static nuclei. One-shot HSE06 is HSE06's energy and levels on r²SCAN+rVV10's orbitals, without self-consistency. The crystals' ionisation energies in HSE06, one-shot or self-consistent, against 9 from photoemission on oxides and GaN: 7% off on average (our mark is 10%), and 3 are too large in size; the changes between them are 71% off (mark 50%), and 24 of 27 go the right way. This missed our marks. A search with twice the effort, from another seed, found a lower form, by over 0.02 J/m², in 0 of 40 bare films that keep their phase. The largest gain was 0.00 J/m², or 0% of their mean surface energy. The records give the forms so found, but a film with no such start may have missed as much. One-shot gaps are wider than self-consistent ones by 10% in TiO2, 32% in CeO2, and within 5% of them in our other compounds that had both."], "members": [{"member": "HfO2", "note": "A film that we count as having left this phase is 0.41 J/m² lower in r²SCAN+rVV10. Any faces with which it leaves its phase are passed over, so its faces needn't be those that it has at other thicknesses.", "r²SCAN+rVV10": 7.85, "one-shot HSE06": 8.6, "HSE06": 8.6}, {"member": "ZrO2", "note": "A film that we count as having left this phase is 0.32 J/m² lower in r²SCAN+rVV10. Any faces with which it leaves its phase are passed over, so its faces needn't be those that it has at other thicknesses.", "r²SCAN+rVV10": 7.63, "one-shot HSE06": 8.38, "HSE06": 8.4}, {"member": "Hf0.5Zr0.5O2", "note": "A film that we count as having left this phase is 0.34 J/m² lower in r²SCAN+rVV10. Any faces with which it leaves its phase are passed over, so its faces needn't be those that it has at other thicknesses.", "r²SCAN+rVV10": 7.71, "one-shot HSE06": 8.46, "HSE06": 8.47}], "agreement": {"margin": 0.05, "all methods": {"on_each_member's_sign": {"agree": 3, "disagree": 0}, "on_each_pair's_order": {"agree": 3, "disagree": 0}}, "one-shot HSE06 against r²SCAN+rVV10": {"on_each_member's_sign": {"agree": 3, "disagree": 0}, "on_each_pair's_order": {"agree": 3, "disagree": 0}, "mean_difference": 0.75, "mean_absolute_difference_as_percent_of_the_mean_size": 9.7, "mean_absolute_difference_in_changes_between_members_as_percent_of_their_mean_size": 0.0}, "HSE06 against r²SCAN+rVV10": {"on_each_member's_sign": {"agree": 3, "disagree": 0}, "on_each_pair's_order": {"agree": 3, "disagree": 0}, "mean_difference": 0.76, "mean_absolute_difference_as_percent_of_the_mean_size": 9.8, "mean_absolute_difference_in_changes_between_members_as_percent_of_their_mean_size": 9.1}}}, {"quantity": "the mean surface stress, in N/m", "methods_and_checks": ["Single points, in VASP unless another code is named, on r²SCAN+rVV10 structures that the learned potential PET-MAD searched, at 0 K with static nuclei. One-shot HSE06 is HSE06's energy and levels on r²SCAN+rVV10's orbitals, without self-consistency. It hasn't been checked against measurements. A search with twice the effort, from another seed, found a lower form, by over 0.02 J/m², in 0 of 40 bare films that keep their phase. The largest gain was 0.00 J/m², or 0% of their mean surface energy. The records give the forms so found, but a film with no such start may have missed as much."], "members": [{"member": "HfO2", "note": "A film that we count as having left this phase is 0.41 J/m² lower in r²SCAN+rVV10. Any faces with which it leaves its phase are passed over, so its faces needn't be those that it has at other thicknesses.", "r²SCAN+rVV10": -0.68}, {"member": "ZrO2", "note": "A film that we count as having left this phase is 0.32 J/m² lower in r²SCAN+rVV10. Any faces with which it leaves its phase are passed over, so its faces needn't be those that it has at other thicknesses.", "r²SCAN+rVV10": -0.74}, {"member": "Hf0.5Zr0.5O2", "note": "A film that we count as having left this phase is 0.34 J/m² lower in r²SCAN+rVV10. Any faces with which it leaves its phase are passed over, so its faces needn't be those that it has at other thicknesses.", "r²SCAN+rVV10": -0.74}]}, {"quantity": "the polar shift in the film's middle, as a percentage of the crystal's", "methods_and_checks": ["Single points, in VASP unless another code is named, on r²SCAN+rVV10 structures that the learned potential PET-MAD searched, at 0 K with static nuclei. One-shot HSE06 is HSE06's energy and levels on r²SCAN+rVV10's orbitals, without self-consistency. It hasn't been checked against measurements. A search with twice the effort, from another seed, found a lower form, by over 0.02 J/m², in 0 of 40 bare films that keep their phase. The largest gain was 0.00 J/m², or 0% of their mean surface energy. The records give the forms so found, but a film with no such start may have missed as much."], "members": [{"member": "HfO2", "note": "A film that we count as having left this phase is 0.41 J/m² lower in r²SCAN+rVV10. Any faces with which it leaves its phase are passed over, so its faces needn't be those that it has at other thicknesses.", "r²SCAN+rVV10": 108.0}, {"member": "ZrO2", "note": "A film that we count as having left this phase is 0.32 J/m² lower in r²SCAN+rVV10. Any faces with which it leaves its phase are passed over, so its faces needn't be those that it has at other thicknesses.", "r²SCAN+rVV10": 112.0}, {"member": "Hf0.5Zr0.5O2", "note": "A film that we count as having left this phase is 0.34 J/m² lower in r²SCAN+rVV10. Any faces with which it leaves its phase are passed over, so its faces needn't be those that it has at other thicknesses.", "r²SCAN+rVV10": 110.0}]}]}